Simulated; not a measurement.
{"property": "capture of carriers at a defect's level", "host": "wurtzite AlN", "formula": "AlN", "space_group": "P6_3mc", "defect": "Zn on a site of Al next to Zn on a site of Al", "symbol": "Zn_Al–Zn_Al", "level": "(-1/-2)", "series": ["Capture at the levels of Zn_Al–Zn_Al in wurtzite AlN", "Capture at the (-1/-2) level of Zn_Al in wurtzite AlN, alone and with a neighbouring defect"], "method": "Every value is calculated by DFT, and not measured, in our plane-wave PAW DFT code. Each is under its method's name: the screened hybrid HSE06; DD-r²SCAN, which is r²SCAN with a share of 1/ε∞ = 0.236 of unscreened exact exchange; the middle-range hybrid HISS; or plain r²SCAN, whose gap is too narrow. The cell has 160 sites, on r²SCAN's lattice, with one mean-value k-point and smooth cutoffs centred on 480 eV (HSE06 and HISS) and 510 eV (DD-r²SCAN and r²SCAN). Each charge's start came from a search of many sites, shapes and spins in r²SCAN and HSE06, on an earlier build. HSE06 relaxed those starts. To find two states that a downhill path joins, one charge's structure is then given the other charge and relaxed. Each method relaxed both states at those spins, and followed each along the line through the minima, with closed shells kept unpolarised. Lower electronic states were searched for at both minima's structures, and not at the other points. The points take a looser SCF tolerance than the default, which moved a test's energy by under 0.2 meV. Where the carrier leaves its orbital on the defect, the difference of the two curves is extended as a straight line. Levels have Kumagai and Oba's correction (Phys. Rev. B 89, 195205), and count from that method's own band edges. The ions beyond the cell are added, as a second vibration that a point charge displaces, to the relaxation energies, Huang–Rhys factors, light, barriers and cross-sections. Cross-sections follow Alkauskas, Yan and Van de Walle (Phys. Rev. B 90, 075202), on each method's anharmonic curves. All take HSE06's electron–phonon coupling with the bands within 26 meV of the edge, uncorrected for the cell's charge, and a point charge's Sommerfeld factor at HSE06's harmonic mean mass. That analysis is by our own code. There is no spin–orbit coupling, dispersion term, vibrational entropy or narrowing of the gap by vibrations.", "lab_check": {"result": "This kind missed most of the marks that were set before it was compared with measurements. Only its levels passed. The figures are HSE06's, mostly for Si, Ge and GaN, and no gate oxide or silicon nitride was checked.", "levels": "Passed in HSE06 and DD-r²SCAN, and missed in the other two. 55 of 57 were found, and missed by 0.13 eV on average (10% of the gap), and by up to 0.67. DD-r²SCAN's missed by 0.13, HISS's by 0.18 and r²SCAN's by 0.28. Differences within a host missed by 0.14 eV, which is 90% of their mean size, though those over 0.2 eV had the right sign in 93% of pairs. The only three in oxides (Ga₂O₃ and ZnO) were all about 0.4 eV too shallow (34 to 71% of their depth). HSE06's gaps of GaN and AlN are 8% too narrow, and the other hybrids' 5 to 16% too wide. Oxides' gaps may be further off.", "relaxation_energies": "Missed. 20 were too large by 0.17 eV on average (53% of the measured mean), as an offset and not a factor, and the other hybrids' were larger still. In GaN about 0.07 eV of that comes from how the measured ones are defined. Changes within a host were good to 28%, and those over 0.1 eV had the right sign in 96% of pairs. Ten phonon energies were 37% too low, largely as they leave out the ions beyond the cell.", "light": "Missed. All 16 energies were too low, by 0.45 eV on average (17%; DD-r²SCAN's missed by 12% and HISS's by 11%) and by up to 1.3 in ZnO, though changes over 0.2 eV within a host all had the right sign. Ten widths in GaN were within 11% on average, but their order was unreliable.", "cross_sections": "Missed badly. 30 of 44 got a value. The 16 that release under three times their relaxation energy were off by a median factor of 10, and by up to 10⁵. The other 14 were off by a median factor of about 6,000, and by up to 10¹⁰ or more, nearly all too low, as were all 7 at attractive centres.", "barriers": "Missed. The cross-sections' own had a value for only 11, which missed by 0.02 eV on average, or as much as their size. Of the 16 classical barriers on the curves, 8 were under 0.1 eV, and the rest were 0.12 to 2.3 eV. So a high barrier or a small cross-section here doesn't show that the real capture is slow."}, "known_error": "A random sample, of 69 levels of 25 defects, was repeated in HSE06 in a cell about twice as large, at one k-point. In gaps over 2 eV the levels moved by 0.3% of the gap on average, the relaxation energies by 1.5% of their mean and the barriers by 5% of theirs. In narrower gaps those were 1.3%, 7% and 27%, the last mostly in a few cases. Cross-sections typically moved under twofold, but at worst by over 10⁵ (in Ge). By the later, fuller set of those repeats, about one in nine distances between the minima, and one in seven Huang–Rhys factors, moved by 10% or more. Searching 26 crossings in all coordinates changed their barriers by about 20% of their mean, and lowered 5 by over 0.1 eV. In a small cell, VASP's HSE06 repeated 172 sums of the two relaxation energies to 0.3% of their mean in the wider gaps, and to 0.5% in the narrower. In one more it ended in another electronic state, and was 55% higher. A barrier that rests on an extended curve is rough. Searching 61 defects again, with three times the random moves, found a lower state at 7 of their 183 stable charges (4%).", "definitions": "Q is the mass-weighted distance along the straight line from the higher charge's minimum (x = 0) to the lower's (x = 1). A charge's relaxation energy is its energy at the other's structure above its own minimum. Its phonon energy is from the cell's curvature along Q about that minimum, and its Huang–Rhys factor counts the phonons in its relaxation. A barrier on the curves is the least classical energy at which the two states meet, with the carrier at its band's edge. Tunnelling or a crossing off the line can make a real activation energy far lower, and a repulsive centre's field adds to it. Marcus's is (released − λ)²/4λ, for the mean relaxation energy λ, where the two are within twofold. A capture is inverted if it releases more than the final charge's relaxation energy. Light's energies are vertical ones, between the level and that band's edge. They're given where they lie in the gap and both charges keep the carrier on the defect, and don't show that it glows. A width is at half height, for a Gaussian. It takes one vibration along the line for all those in the cell, and so is narrower than they would give wherever soft and stiff ones both take part. A cross-section is for direct capture by many phonons alone, into one final structure, and is the coefficient over √(3kT/m), with the density-of-states mass. It leaves out capture through excited or hydrogen-like states, other vibrations, Auger capture and light, so a real one can be far larger. The carrier is taken to be in its band, though many oxides trap holes by themselves. A host's atom between the sites, with an empty site beside it, has sometimes just swung aside by about 1 Å, with its bonds whole. A small v is a vacancy.", "notes_with_values_in_HSE06_unless_they_name_another_method": ["Some of these results are doubtful; see the notes after them."], "band_gap_eV": {"HSE06": 5.59, "DD-r²SCAN": 6.65, "HISS": 6.62, "r²SCAN": 4.91}, "level_above_valence_band_eV": {"HSE06": 1.79, "DD-r²SCAN": 2.3, "HISS": 2.19, "r²SCAN": 1.46}, "distance_between_the_minima_u½Å": {"HSE06": 1.28, "DD-r²SCAN": 1.46, "HISS": 1.65, "r²SCAN": 0.95}, "longest_move_of_an_atom_Å": {"HSE06": 0.11, "DD-r²SCAN": 0.13, "HISS": 0.16, "r²SCAN": 0.07}, "part_of_each_relaxation_energy_from_ions_beyond_the_cell_eV": 0.2, "states": [{"charge": -1, "net_spin_μB": 1, "structure_in_HSE06": "One Zn lies on a 4-fold site of Al, with 4 N at 1.97 to 2.10 Å. One Zn lies on a 4-fold site of Al, with 4 N at 1.99 to 2.04 Å. Those two atoms are 3.10 Å apart.", "relaxation_energy_eV": {"HSE06": 0.53, "DD-r²SCAN": 0.61, "HISS": 0.69, "r²SCAN": 0.43}, "phonon_energy_meV": {"HSE06": 41, "DD-r²SCAN": 40, "HISS": 39, "r²SCAN": 46}, "Huang_Rhys_factor": {"HSE06": 9.8, "DD-r²SCAN": 12.0, "HISS": 14.0, "r²SCAN": 6.7}}, {"charge": -2, "net_spin_μB": 0, "structure_in_HSE06": "One Zn lies on a 4-fold site of Al, with 4 N at 1.99 to 2.04 Å. One Zn lies on a 4-fold site of Al, with 4 N at 1.97 to 2.06 Å. Those two atoms are 3.05 Å apart.", "relaxation_energy_eV": {"HSE06": 0.63, "DD-r²SCAN": 0.73, "HISS": 0.84, "r²SCAN": 0.48}, "phonon_energy_meV": {"HSE06": 48, "DD-r²SCAN": 47, "HISS": 46, "r²SCAN": 51}, "Huang_Rhys_factor": {"HSE06": 11.0, "DD-r²SCAN": 13.0, "HISS": 16.0, "r²SCAN": 7.2}}], "electron_capture": {"reaction": "Zn_Al–Zn_Al(-1) + e⁻ → Zn_Al–Zn_Al(-2)", "centre": "repulsive", "energy_released_eV": {"HSE06": 3.8, "DD-r²SCAN": 4.35, "HISS": 4.43, "r²SCAN": 3.45}, "barrier_on_the_curves_eV": {"HSE06": "over 2.5", "DD-r²SCAN": "over 2.5", "HISS": "over 2.5", "r²SCAN": "over 2.5"}, "Marcus's_barrier_eV": {"HSE06": "over 2.5", "DD-r²SCAN": "over 2.5", "HISS": "over 2.5", "r²SCAN": "over 2.5"}, "emitted_light_eV": {"HSE06": 3.18, "DD-r²SCAN": 3.62, "HISS": 3.59, "r²SCAN": 2.97}, "its_width_at_0_K_eV": {"HSE06": 0.5, "DD-r²SCAN": 0.52, "HISS": 0.54, "r²SCAN": 0.46}, "absorbed_light_that_frees_the_carrier_eV": {"HSE06": 4.34, "DD-r²SCAN": 4.97, "HISS": 5.12, "r²SCAN": 3.88}, "doubts_on_the_cross_section": "In HSE06 the capture releases over three times its relaxation energy, where one vibration gives far too little, and other routes usually take over. The coupling along the line is very weak, as it is where symmetry forbids it, so other vibrations, or a band just past the edge, may carry the capture.", "direct_multiphonon_cross_section_at_300_K_cm²": {"HSE06": "under 1e-24", "DD-r²SCAN": "under 1e-24", "HISS": "under 1e-24", "r²SCAN": "under 1e-24"}, "in_HSE06": {"coupling_eV_per_u½Å": 0.0003, "coupling_taken_at": "Zn_Al–Zn_Al(-2)", "Sommerfeld_factor_at_300_K": 0.0077}}, "hole_capture": {"reaction": "Zn_Al–Zn_Al(-2) + h⁺ → Zn_Al–Zn_Al(-1)", "centre": "attractive", "energy_released_eV": {"HSE06": 1.79, "DD-r²SCAN": 2.3, "HISS": 2.19, "r²SCAN": 1.46}, "barrier_rests_on_an_extended_curve_in": "HSE06, DD-r²SCAN and HISS", "Marcus's_barrier_eV": {"HSE06": 0.63, "DD-r²SCAN": 0.98, "HISS": 0.67, "r²SCAN": 0.55}, "emitted_light_eV": {"HSE06": 1.26, "DD-r²SCAN": 1.68, "HISS": 1.5, "r²SCAN": 1.03}, "its_width_at_0_K_eV": {"HSE06": 0.44, "DD-r²SCAN": 0.45, "HISS": 0.46, "r²SCAN": 0.42}, "absorbed_light_that_frees_the_carrier_eV": {"HSE06": 2.42, "DD-r²SCAN": 3.03, "HISS": 3.03, "r²SCAN": 1.94}, "doubts_on_the_cross_section": "In HSE06 the capture releases over three times its relaxation energy, where one vibration gives far too little, and other routes usually take over. An attractive centre often captures much faster through its hydrogen-like states.", "direct_multiphonon_cross_section_at_300_K_cm²": {"HSE06": 3.8e-18, "DD-r²SCAN": 5.2e-21, "HISS": 2e-19, "r²SCAN": 5.5e-17}, "its_range_among_the_hybrids_in_decades": 2.9, "in_HSE06": {"coupling_eV_per_u½Å": 0.06, "coupling_taken_at": "Zn_Al–Zn_Al(-1)", "Sommerfeld_factor_at_300_K": 32.0, "coefficient_at_300_K_cm³_per_s": 3.6e-11, "cross_section_cm²": {"150 K": 4.6e-18, "450 K": 5.7e-18}, "its_activation_energy_near_300_K_eV": 0.01}}, "agreement_between_methods": {"the_level_lies": {"in the gap's lower half": "HSE06, DD-r²SCAN, HISS and r²SCAN"}, "the_lower_barrier_on_the_curves_is": {"the hole's": "HSE06, DD-r²SCAN, HISS and r²SCAN"}, "the_electron's_capture_is": {"inverted": "HSE06, DD-r²SCAN, HISS and r²SCAN"}, "the_hole's_capture_is": {"inverted": "HSE06, DD-r²SCAN, HISS and r²SCAN"}, "range_of_λ_among_the_hybrids_as_percent_of_its_mean": 27}, "atoms_in_HSE06": {"orbital_that_takes_the_carrier": "By Löwdin's projections at x = 0.5 and one k-point, which can make like atoms differ, it has 49% on N6 (mostly p), 13% on N7 (mostly p), 7% on N4 (mostly p) and 6% on N5 (mostly p), and 2% on the half of the atoms that is furthest from the defect.", "bonds_and_near_distances_that_change_most_Å_from_-1_to_-2": ["N6–Zn1 2.098 → 1.985", "N6–Zn2 2.025 → 1.970", "Al1–N6 1.859 → 1.804", "N6–Al2 1.858 → 1.804", "N1–Zn1 1.973 → 2.026", "N5–Zn1 1.999 → 2.039"], "columns": "atom | place at x = 0, in Å from the defect's middle | move to x = 1, in Å | moments at x = 0 and 1, in μB | Bader charges likewise", "nearest_atoms": ["Zn1 | -0.78 -0.45 -1.26 | -0.04 -0.02 0.10 | 0.07 0.00 | 1.12 1.10", "Zn2 | 0.78 0.45 1.26 | -0.04 -0.03 0.04 | 0.05 0.00 | 1.12 1.10", "N1 | 0.85 0.49 -1.84 | -0.01 -0.01 0.00 | 0.00 0.00 | -2.30 -2.33", "N2 | 2.39 -0.54 0.65 | 0.00 0.01 0.01 | 0.00 0.00 | -2.31 -2.33", "N3 | 0.73 2.35 0.65 | 0.01 0.00 0.01 | 0.00 0.00 | -2.31 -2.33", "N4 | -2.46 0.48 -1.81 | -0.02 0.01 -0.04 | 0.05 0.00 | -2.28 -2.33", "N5 | -0.82 -2.38 -1.81 | 0.00 -0.02 -0.04 | 0.05 0.00 | -2.28 -2.33", "N6 | -0.93 -0.54 0.83 | 0.02 0.01 -0.01 | 0.51 0.00 | -1.73 -2.14", "N7 | 0.71 0.41 3.30 | 0.03 0.02 0.06 | 0.10 0.00 | -2.25 -2.35", "Al1 | -0.83 -2.33 1.30 | 0.00 0.07 -0.01 | 0.02 0.00 | 2.48 2.48", "Al2 | -2.43 0.45 1.31 | 0.06 -0.03 -0.01 | 0.02 0.00 | 2.48 2.48"]}, "curves_in_HSE06": {"columns": "x | Q in u½Å | the cell's energy in eV above its own minimum, of Zn_Al–Zn_Al(-1) | of Zn_Al–Zn_Al(-2). Brackets mark a point that the curve leaves out, as one charge's electrons are changing their state there or before it, and a dash one that wasn't obtained.", "points": ["-2.81 | -3.61 | 2.593 | 5.572", "-2.05 | -2.63 | 1.395 | 3.679", "-1.34 | -1.71 | 0.598 | 2.219", "-0.64 | -0.83 | 0.140 | 1.130", "0.00 | 0.00 | 0.000 | 0.429", "0.25 | 0.32 | 0.021 | 0.244", "0.50 | 0.64 | 0.084 | 0.110", "0.75 | 0.96 | 0.188 | 0.028", "1.00 | 1.28 | 0.333 | 0.000", "1.56 | 2.01 | 0.804 | 0.146", "2.14 | 2.74 | (1.485) | 0.610", "2.71 | 3.48 | – | 1.412", "3.29 | 4.22 | – | 2.614"]}, "host_crystal": {"primitive_cell_Å": ["3.1071 0.0000 0.0000", "-1.5536 2.6908 0.0000", "0.0000 0.0000 4.9789"], "supercell_matrix": [[-4, 0, 0], [1, -2, 2], [2, 5, 0]], "nearest_image_Å": 12.4, "means_over_directions_in_r²SCAN": {"optical_permittivity": 4.24, "static_permittivity": 8.23, "mean_longitudinal_optical_phonon_meV": 113}, "masses_of_one_band_and_valley_in_HSE06": {"electron": {"density_of_states": 0.3, "harmonic_mean": 0.3}, "hole": {"density_of_states": 1.6, "harmonic_mean": 0.64}}}, "notes_on_the_results": {"notes_with_values_in_HSE06_unless_they_name_another_method": ["In the search for starts this pair at -2 lay above its separated parts at every Fermi level, so there it isn't bound, and would last only while they can't move."]}, "run_times": ["HSE06 relaxation and search for lower electronic states in our DFT code, 3 runs (160 atoms): 15 to 27 s each on one H100.", "HSE06 in our DFT code: both charges' relaxations, the points of both curves, and the searches for lower electronic states (160 atoms): 148 s on one H100.", "HSE06 relaxation of the perfect supercell, and band edges in the primitive cell, in our DFT code (160 atoms): 16 s on one H200.", "HSE06 electron–phonon couplings with the band edges in our DFT code (160 atoms): 82 s on one H100.", "DD-r²SCAN in our DFT code: both charges' relaxations, the points of both curves, and the searches for lower electronic states (160 atoms): 139 s on one H100.", "DD-r²SCAN relaxation of the perfect supercell, and band edges in the primitive cell, in our DFT code (160 atoms): 17 s on one H200.", "HISS in our DFT code: both charges' relaxations, the points of both curves, and the searches for lower electronic states (160 atoms): 207 s on one H100.", "HISS relaxation of the perfect supercell, and band edges in the primitive cell, in our DFT code (160 atoms): 34 s on one H200.", "r²SCAN in our DFT code: both charges' relaxations, the points of both curves, and the searches for lower electronic states (160 atoms): 356 s on 32 vCPUs (Intel Xeon 6975P-C).", "r²SCAN relaxation of the perfect supercell, and band edges in the primitive cell, in our DFT code (160 atoms): 12 s on one H200."]}